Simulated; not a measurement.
{"formula": "YMg3", "space_group": "P6_3/mmc", "property": "electric field gradients and quadrupole couplings", "method": {"name": "r²SCAN", "program": "dft", "known_error": "In our tests on 74 crystals, 83 quadrupole couplings of various elements lay typically 10% from the measured ones, and within 25% four times in five, though small ones can be far off."}, "notes": ["The gradients are for atoms at rest. Vzz is the tensor's principal value of largest size. A coupling is the size of eQVzz/h, for the isotope's tabulated quadrupole moment Q (Stone, IAEA, INDC(NDS)-0833, 2021)."], "caution": "Some of these results are doubtful; see the notes after them.", "values": {"sites": {"Y": {"Vzz_1e21_V_per_m2": 3.59, "asymmetry": 0.02}, "Mg": {"Vzz_1e21_V_per_m2": 0.76, "asymmetry": 0.95, "Vzz_axis": "at right angles to c", "isotope": "25Mg", "quadrupole_coupling_size_MHz": 3.65, "highest_NQR_line_MHz": 0.973}}}, "structure": {"cell": {"a": 6.694, "c": 5.166}, "sites": [["Y", "2c", "1/3", "2/3", 0.25], ["Mg", "6h", 0.8383, 0.6766, 0.25]], "relaxed_in": "r²SCAN", "starting_structure": "a calculated one from the Alexandria database"}, "ground_state": {"method": "r²SCAN", "program": "dft", "energy_above_hull_meV_per_atom": 9, "magnetic_order": "none"}, "notes_on_the_results": {"notes": ["At Y, a coarser mesh of k-points may change the gradient by up to a quarter, or by 0.04 × 10²¹ V/m² where it is small.", "Where the asymmetry is near 1, Vzz's sign and axis say little.", "The remaining notes are on the crystal's structure and ground state.", "The crystal's relaxation began in space group Cmcm with 8 atoms in the primitive cell, and ended within 0.03 Å of the higher symmetry of space group P6_3/mmc.", "The crystal lies 9 meV per atom above another structure of this formula, one from the Materials Project in space group Fm-3m."]}, "run_times": {"this_property": ["r²SCAN single point with electric field gradients, 2 runs (8 atoms): 9 s (960 k-points) and 13 s (1,920 k-points) on 16 vCPUs (AMD EPYC)."]}}